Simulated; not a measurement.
{"material": "R-3c Al₂O₃(0001) on Im-3m Ta(111)", "what": "A dielectric film's permittivity, and the inverse capacitance of its ideal interface, calculated in r²SCAN+rVV10", "check_against_measurements": "The interface capacitance from this method failed its check against measurements, so it is only an ideal, abrupt interface's and shouldn't be taken for a real device's. On six measured capacitors it did worse than guessing, being about 60 m²/F too low for two of amorphous Al₂O₃, for which sapphire stood in, and from 7 too low to 9 too high for the others. The permittivities were far better than guessing, but also missed the bars that were set beforehand: the static one through a few crystals with soft modes, and the electronic one narrowly.", "cell": {"method": "Both lattices are from r²SCAN+rVV10 in VASP, and the electrode is strained to fit the film. This is the pair's smallest fit, whose faces needn't be those that would grow. The learned potential PET-MAD, with D3's dispersion, relaxed 32 placings and chose the endings and how the two lie. r²SCAN+rVV10 in our DFT code then relaxed the stack to 0.01 eV/Å, within any symmetry that it nearly had, and with the electrode's last 3 Å held where that potential left it. The DFT runs have no spin. It wasn't searched for unstable modes, and nothing tests whether the two would react.", "film": {"bulk_lattice_lengths_A": [4.749, 4.749, 12.952], "atoms": 50, "thickness_between_outer_atoms_A": 20.4, "plane_at_the_interface_before_relaxing": "1 Al"}, "electrode": {"bulk_lattice_lengths_A": [3.294, 3.294, 3.294], "atoms": 10, "thickness_between_outer_atoms_A": 8.0, "plane_at_the_interface_before_relaxing": "1 Ta", "strain_in_the_plane": "+1.9% and +1.9%"}, "shortest_distance_across": "2.29 Å, from the electrode's Ta to the film's O"}, "definitions": "The permittivity is along the film's normal. For a film of thickness t, 1/C per area is t/(ε ε₀) plus this one interface's inverse capacitance, and a capacitor's other interface adds its own. t counts from where the film would begin if all its atoms had the density of its middle, and each Å by which that plane is moved into the film adds 11.29/ε m²/F. A negative value only means that the film acts thinner than t. The added oxide thickness is the same quantity in Å of SiO₂. The electrode's imperfect screening is included. A small part of that, the Fermi level's rise within its bands, was worked out from its levels outside the program. Here t counts from 0.67 Å above the electrode's highest atom. Our DFT code's own output counts t from the input's dielectric_boundary, midway between the two sides, and lacks that small part, so it prints another value.", "with_relaxed_ions": {"method": "r²SCAN+rVV10, on 6×6 k-points with 0.15 eV of Gaussian smearing. A charged sheet over the film draws in 3×10¹² electrons per cm², and the values come from a straight line through the potential's change in the film. The ions relax in its field, at 0 K, with the film free along its normal and in shear but clamped in its plane. Constant forces cancel those that the first relaxation left.", "program": "Our DFT code (PAW, 500 eV)", "known_error": "The permittivity was a median of 4% from measurements at room temperature, on 39 crystals, but four of the five measured above 30 came out 18 to 110% too high. The inverse capacitance failed its check, and in trials on about 40 stacks a thicker film, a tighter relaxation or an electrode's finer k-mesh moved it by up to 0.8 m²/F, but for one that then fell into another structure.", "warnings": ["Some of these results are doubtful; see the notes after them."], "errors_from_the_lines_bend_and_any_leak_alone": {"permittivity": 0.1, "inverse_capacitance_m2_per_F": 0.1}, "static_permittivity": 11.3, "inverse_interface_capacitance_m2_per_F": 0.3, "added_oxide_thickness_A": 0.1, "notes_on_the_results": {"warnings": ["The gate stack's results may be inaccurate because the permittivity varies by 1.2% near the middle of the film. Use a thicker film of one material."]}}, "with_frozen_ions": {"method": "r²SCAN+rVV10, on 6×6 k-points with 0.15 eV of Gaussian smearing. A charged sheet over the film draws in 3×10¹² electrons per cm², and the values come from a straight line through the potential's change in the film. The ions are frozen.", "program": "Our DFT code (PAW, 500 eV)", "known_error": "The permittivity was 5% too high on average, against 36 measured crystals. This inverse capacitance wasn't compared with measurements. A k-mesh twice as fine moved it by up to 0.3 m²/F on ten electrodes. VASP repeated it within 0.5 on five of the six stacks that had a value in both codes.", "errors_from_the_lines_bend_and_any_leak_alone": {"permittivity": 0.002, "inverse_capacitance_m2_per_F": 0.03}, "electronic_permittivity": 3.09, "inverse_interface_capacitance_m2_per_F": -0.5, "added_oxide_thickness_A": -0.2}, "bulk_crystal": {"method": "The dielectric response of the film's bulk crystal in r²SCAN+rVV10, along the film's normal, at 0 K and in a fixed cell", "program": "our DFT code", "known_error": "Against measurements, the electronic value was 5% too high on average (41 crystals). The static one was a median of 5% off (43), but up to 60% too high where a mode is soft, and over three times too high in rutile.", "pressure_at_this_lattice_GPa": 0.8, "static_permittivity": 11.2, "electronic_permittivity": 3.08}, "structure": {"about": "As relaxed above. The first 50 atoms are the film's.", "cell_in_the_plane_A": [[4.749, 0.0], [-2.375, 4.113]], "symbols": "Al O O O Al Al O O O Al Al O O O Al Al O O O Al Al O O O Al Al O O O Al Al O O O Al Al O O O Al Al O O O Al Al O O O Al Ta Ta Ta Ta Ta Ta Ta Ta Ta Ta", "positions_A": "0.00 0.00 35.39; 3.18 2.64 35.24; 0.88 1.43 35.24; 3.07 0.04 35.24; 0.00 2.74 34.36; 2.38 1.37 34.10; -0.73 1.46 33.09; 1.48 2.74 33.09; -0.74 4.02 33.09; 2.38 4.11 32.21; 0.00 2.74 31.76; 0.73 1.26 30.91; 0.92 4.11 30.91; 3.11 2.85 30.91; 2.38 1.37 30.08; -2.37 4.11 29.58; 1.65 0.11 28.75; 3.83 1.37 28.75; 1.65 2.63 28.75; 0.00 2.74 27.91; 2.38 1.37 27.43; 0.73 4.00 26.59; -1.45 2.74 26.59; 0.73 1.48 26.59; 2.38 4.11 25.75; 0.00 2.74 25.27; 1.65 2.85 24.42; -0.92 4.11 24.42; 4.02 1.26 24.42; 2.38 1.37 23.58; 0.00 0.00 23.10; 3.10 2.63 22.26; 0.92 1.37 22.26; 3.10 0.11 22.26; 0.00 2.74 21.42; 2.38 1.37 20.94; -0.72 1.48 20.10; 1.46 2.74 20.10; -0.73 4.00 20.10; 4.75 0.00 19.27; 0.00 2.74 18.77; 0.74 1.26 17.93; 3.29 0.00 17.93; 3.10 2.85 17.93; 2.38 1.37 17.04; 0.00 0.00 16.65; 1.62 0.10 15.78; 3.85 1.35 15.78; 1.66 2.66 15.78; 0.00 2.74 14.98; 2.38 1.37 6.00; 0.00 2.74 6.74; -2.37 4.11 7.45; 2.38 1.37 8.55; 0.00 2.74 9.47; -2.37 4.11 10.32; 2.38 1.37 11.27; 0.00 2.74 12.27; -2.37 4.11 13.07; 2.38 1.37 14.02"}, "run_times": ["structure search with the learned potential PET-MAD and D3 (60 atoms): 168 s on 16 vCPUs (Intel Xeon).", "r²SCAN+rVV10 relaxation of the stack in our DFT code (60 atoms): 51 s on 16 vCPUs (AMD EPYC).", "r²SCAN+rVV10 gating of the stack with frozen ions in our DFT code (60 atoms): 95 s on 16 vCPUs (AMD EPYC).", "r²SCAN+rVV10 gating of the stack with relaxed ions in our DFT code (60 atoms): 269 s on 16 vCPUs (AMD EPYC).", "r²SCAN+rVV10 dielectric response of the bulk crystal in our DFT code (10 atoms): 32 s on 16 vCPUs (AMD EPYC)."]}